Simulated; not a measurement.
{"formula": "Ba2CuWO6", "space_group": "I4/mmm", "property": "surface energy and band edges", "of": {"face": "(0 0 1)", "termination": "half a plane of Ba, with O at 0.29 Å beneath it as cut"}, "method": {"name": "r²SCAN on a slab, with HSE06 for the band edges that are marked so", "program": "dft", "known_error": "Magnets with a gap are untested, and on ten faces of other crystals ionisation energies were on average 0.8 eV too low in r²SCAN and 0.4 eV off in HSE06, and up to 1.7 and 1.1 too low."}, "notes": ["The slab was started in the crystal's magnetic order, and no other was tried at the face.", "The band edges are the crystal's own, and leave out the face's states in the gap.", "The moments are sizes, for each element's outermost atoms, however deep those lie. Each is within a sphere whose radius is about 0.4 of its atom's shortest bond, so a change in that bond at the face changes the value by that alone.", "The cut leaves half of one plane on each side, and a face that ends in a whole plane can have very different values.", "The cut breaks 39.1 Ba–O (2.78 to 2.94 Å) and 6.5 Cu–O (2.48 Å) bonds per nm², for the two new faces together.", "The slab's atoms weren't shaken in DFT, so any distortion that orders the orbitals at the face may have been missed. In our tests with a U on six faces whose ions have a choice of orbitals, shaking lowered two surface energies, by 12 and 23%.", "The slab is bare and stoichiometric. A learned potential (PET-OMat) chose its cut and starting positions, from which r²SCAN relaxed it, with its middle held. A reconstruction may have been missed.", "The values leave out spin–orbit coupling.", "The remaining notes are on the crystal's structure and ground state.", "A measured crystal that otherwise matches it is reported with a distortion to a lower symmetry, which the calculated one lacks.", "r²SCAN can choose the wrong magnetic order, or give one to a crystal that really has none."], "caution": "The crystal's structure or ground state is in some doubt; see the notes after the results.", "structure": {"cell": {"a": 5.539, "c": 8.792}, "sites": [["Ba", "4d", 0, 0.5, 0.25], ["Cu", "2a", 0, 0, 0], ["W", "2b", 0, 0, 0.5], ["O", "4e", 0, 0, 0.2824], ["O", "8h", 0.2535, 0.2535, 0]], "relaxed_in": "r²SCAN", "starting_structure": "a measured one from the Crystallography Open Database", "slab": {"atoms": 100, "thickness_A": 22.0, "surface_cell": {"a": 5.54, "b": 11.08, "gamma": 90.0}}}, "values": {"surface_energy_J_per_m2": 1.01, "ionisation_energy_eV": 3.24, "electron_affinity_eV": 1.84, "ionisation_energy_hse06_eV": 4.22, "electron_affinity_hse06_eV": 0.51, "gap_at_face_eV": 1.25, "empty_surface_states_below_conduction_bottom_eV": 0.16, "tensile_surface_stress_averaged_over_directions_N_per_m": 1.0, "outer_atoms_move_out_from_slab_middle_A": {"Ba": -0.4}, "moment_within_spheres_of_topmost_atoms_μB": {"Cu": 0.66}, "their_moment_within_spheres_in_the_crystal_μB": {"Cu": 0.68}}, "ground_state": {"method": "r²SCAN", "program": "dft", "energy_above_hull_meV_per_atom": 12, "magnetic_order": "antiferromagnetic"}, "notes_on_the_results": {"notes": ["The remaining notes are on the crystal's structure and ground state.", "The crystal's relaxation began in space group I4/m with 10 atoms in the primitive cell, and ended within 0.03 Å of the higher symmetry of space group I4/mmm.", "Without a U, the gap in r²SCAN of a compound with moments on an open d shell can be several times too narrow."]}, "run_times": {"this_property": ["The learned potential PET-OMat, first guess at the structure, which DFT may not use (20 atoms): 11 s on 4 vCPUs (AMD EPYC).", "The learned potential PET-OMat, screening and relaxations of candidate slabs, 4 runs: from 78 s (at most 96 atoms, 1 face) to 6.7 min (at most 96 atoms, 9 faces) on 16 vCPUs (AMD EPYC), summing to 13 min.", "r²SCAN relaxation in a fixed cell, 5 runs (spin-polarised, cell with vacuum): from 96 s (80 atoms, 6 k-points, 7 steps) to 5.5 min (120 atoms, 9 k-points, 8 steps) on 16 vCPUs, summing to 15 min.", "r²SCAN relaxation in a fixed cell (60 atoms, 6 k-points, spin-polarised, cell with vacuum, 5 steps): 5 s on one H100 GPU.", "r²SCAN single point, 3 runs (spin-polarised): from 3 s (20 atoms, 108 k-points) to 6 s (80 atoms, 15 k-points, cell with vacuum) on one H100 GPU, summing to 15 s.", "r²SCAN single point, 7 runs (spin-polarised): from 30 s (40 atoms, 60 k-points) to 4.0 min (120 atoms, 15 k-points, cell with vacuum) on 16 vCPUs (AMD EPYC), summing to 12 min.", "r²SCAN single point, 2 runs (spin-polarised): 65 s (20 atoms, 48 k-points) and 3.8 min (60 atoms, 8 k-points, cell with vacuum) on 4 vCPUs (Intel Xeon).", "r²SCAN single point with band energies, 4 runs (spin-polarised): from 12 s (20 atoms, 32 k-points, bands at 1 k-point) to 8.3 min (120 atoms, 15 k-points, bands at 22 k-points, cell with vacuum) on 16 vCPUs (AMD EPYC), summing to 16 min.", "HSE06 single point with band energies (20 atoms, 32 k-points, bands at 8 k-points, spin-polarised): 69 s on 16 vCPUs (AMD EPYC).", "HSE06 single point, 3 runs (spin-polarised, cell with vacuum): from 4.7 min (60 atoms, 6 k-points) to 11 min (80 atoms, 6 k-points) on 16 vCPUs (AMD EPYC), summing to 24 min.", "Together these used 22 vCPU-hours and 20 s of an H100.", "These runs were for 3 cuts of its faces together."]}}